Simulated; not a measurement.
{"material": "LiMo6Se8", "space_group": "R-3 (148)", "method": "Plane-wave PAW DFT in our DFT code, on a perfect, fully ordered crystal, which may really be disordered, or stable only at another pressure or temperature. The main method, r²SCAN, relaxed it at 0 K within its space group, and searched its primitive cell for a lower electronic or magnetic state. Its Fermi surface is in r²SCAN, PBEsol, LAK (the meta-GGA of Lebeda, Aschebrock and Kümmel), HSE06 and r²SCAN with spin–orbit coupling, all from that structure and any moments, with no further search. Spin–orbit coupling is left out unless it's named. The interpolated bands were cut into sheets at a row of energies, for a thermal mean at 295 K, and Chambers's formula was summed over the electrons' semiclassical orbits on them, without magnetic breakdown. Except in any section on phonons, the scattering isn't calculated. Every state is assumed to have either the same mean free path λ or the same relaxation time, whose size then cancels from the weak-field Hall coefficient.", "definitions": "The Hall tensor R is that of E = (R B) × J, and is negative for electrons. Its mean is a third of its trace. The Hall density is 1/|eR|, from that mean, and counts the carriers only for a single round pocket. ρλ is the resistivity times an equal path, and its mean is that of the mean conductivity. The Hall mobility is the size of the mean R over the mean resistivity, so in an anisotropic metal it mixes directions. It's left out where the anisotropy is extreme, or puts it above the mobility for every choice of axes. The ballistic conductance is per area of the named plane. x lies along a, y in the plane of a and b, and z at right angles to both.", "tests": "Our tests, as shares of a Hall tensor's largest component (or of 0.5e-10 m³/C, if that is more), for assumed scattering: in the main method, finer meshes and sheets moved about 4,000 metals' tensors at 0 K by a median 0.3%, about one in 100 by over 10%, and the worst by 56%. Our own sum over the triangles stands in for the orbits where the usual sheets failed, where ρλ differs over tenfold between directions, or where the tensors at 0 and 295 K lie very far apart. In PBEsol, VASP with BoltzTraP2 repeated 131 cells of up to 8 atoms within a median 2.5% for equal paths and 5% for equal times, though a tenth were over about 20% off, and the worst 73%. The finer settings moved the mean transverse magnetoresistance at 100 T nm by a median 0.3% of itself and up to 20%, where it's over 0.001%. HSE06's k-mesh is twice as coarse as the others', and neither it nor the phonons' meshes were tested.", "lab_check": "Our Hall coefficients missed their lab check, which was fixed beforehand for equal paths. In 15 nonmagnetic compounds at room temperature, two of them silicides and none an aluminide, the main method's differed from the measured ones by a median 59%, with one sign wrong, and 5 of 14 elements' signs were wrong too. For equal times the compounds' differed by 57%, with no sign wrong. With the phonons' own scattering they differed by 39%, with no sign wrong, in the 14 that gave a value. Most of the measurements are of films or were read off figures, and three doubtful ones were left out. Other studies of three of our worst misses, which we looked for only afterwards, differ from those used by up to tenfold and lie nearer to ours, so these figures may overstate our errors up to twofold.", "series": ["Crystals in R-3 with 6 Mo, 2+6 Se and 1 X in the primitive cell: Hall coefficients"], "doubts": ["Some of these results are doubtful; see the notes after them."], "with_the_phonons'_scattering": "Its phonons weren't calculated, so its stability is unchecked too.", "Hall_coefficient_at_295_K_for_assumed_scattering_1e-10_m3_C": {"r²SCAN": {"equal_mean_free_paths": {"field along a": 2.5, "field along c": -3.11, "mean": 0.63}, "equal_relaxation_times": {"field along a": -4.63, "field along c": -1.85, "mean": -3.71}}, "PBEsol": {"equal_mean_free_paths": {"field along a": 0.561, "field along c": -6.45, "mean": -1.78}, "equal_relaxation_times": {"field along a": -7.03, "field along c": -7.08, "mean": -7.04}}, "LAK": {"equal_mean_free_paths": {"field along a": 4.02, "field along c": -1.4, "mean": 2.21}, "equal_relaxation_times": {"field along a": -1.69, "field along c": 2.64, "mean": -0.248}}, "HSE06": {"equal_mean_free_paths": {"field along a": 11.9, "field along c": 7.29, "mean": 10.3}, "equal_relaxation_times": {"field along a": 11.8, "field along c": 13.0, "mean": 12.2}}, "r²SCAN with spin–orbit coupling": {"equal_mean_free_paths": {"field along a": 3.46, "field along c": -2.38, "mean": 1.52}, "equal_relaxation_times": {"field along a": -0.686, "field along c": -0.796, "mean": -0.722}}}, "its_mean_for_equal_paths": {"sign": "The methods disagree on its sign.", "range_across_methods_1e-10_m3_C": 12.1, "as_percent_of_their_mean_size": 370.0, "equal_times_give_the_opposite_sign_in": ["r²SCAN", "LAK", "r²SCAN with spin–orbit coupling"]}, "from_that_mean": {"PBEsol": {"sign": "as of electrons", "Hall_density_1e22_per_cm3": 3.51, "Hall_density_per_atom": 0.735, "Hall_mobility_for_each_nm_of_path_cm2_V_s": 0.425}, "HSE06": {"sign": "as of holes", "Hall_density_1e22_per_cm3": 0.604, "Hall_density_per_atom": 0.126, "Hall_mobility_for_each_nm_of_path_cm2_V_s": 2.22}}, "by_band_in_r²SCAN_for_equal_paths": {"about": "The bands near the Fermi level, upwards in energy, but for those with next to no part. Two that a screw axis sticks together on a face of the zone count as one.", "bands": [{"percent_of_the_conductivity": 0.2, "part_of_the_mean_Hall_coefficient_1e-10_m3_C": 0.203}, {"percent_of_the_conductivity": 92.1, "part_of_the_mean_Hall_coefficient_1e-10_m3_C": 3.65}, {"percent_of_the_conductivity": 7.7, "part_of_the_mean_Hall_coefficient_1e-10_m3_C": -3.23}]}, "magnetoresistance": {"about": "The rise of the resistivity in a field, in % and to no finer than 0.001, for equal paths. It depends only on the field times the path. A mean is over fields and currents along x, y and z. These values have no lab check.", "transverse_mean": {"r²SCAN": {"100 T nm": 1.4, "1000 T nm": 45.0}, "PBEsol": {"100 T nm": 1.3, "1000 T nm": 42.0}, "LAK": {"100 T nm": 1.4, "1000 T nm": 46.0}, "HSE06": {"100 T nm": 1.2, "1000 T nm": 37.0}, "r²SCAN with spin–orbit coupling": {"100 T nm": 1.2, "1000 T nm": 43.0}}, "longitudinal_mean": {"r²SCAN": {"100 T nm": 0.82, "1000 T nm": 20.0}, "PBEsol": {"100 T nm": 0.82, "1000 T nm": 21.0}, "LAK": {"100 T nm": 0.8, "1000 T nm": 20.0}, "HSE06": {"100 T nm": 0.65, "1000 T nm": 17.0}, "r²SCAN with spin–orbit coupling": {"100 T nm": 0.7, "1000 T nm": 19.0}}, "in_r²SCAN_at_100_T_nm": {"field along x": {"current along x": 0.86, "current along y": 1.5, "current along z": 1.5}, "field along y": {"current along x": 1.5, "current along y": 0.86, "current along z": 1.5}, "field along z": {"current along x": 1.1, "current along y": 1.1, "current along z": 0.73}}}, "Fermi_surface": {"r²SCAN": {"rho_lambda_1e-16_ohm_m2": {"along a": 42.1, "along c": 46.1, "mean": 43.3}, "mean_speed_1e5_m_s": 1.7, "ballistic_conductance_1e15_S_m2": {"(0001)": 0.17, "(10-10)": 0.178, "(11-20)": 0.172, "(10-11)": 0.168}}, "PBEsol": {"rho_lambda_1e-16_ohm_m2": {"along a": 39.6, "along c": 47.2, "mean": 41.8}, "mean_speed_1e5_m_s": 1.76, "ballistic_conductance_1e15_S_m2": {"(0001)": 0.166, "(10-10)": 0.186, "(11-20)": 0.179, "(10-11)": 0.176}}, "LAK": {"rho_lambda_1e-16_ohm_m2": {"along a": 44.6, "along c": 45.2, "mean": 44.8}, "mean_speed_1e5_m_s": 1.65, "ballistic_conductance_1e15_S_m2": {"(0001)": 0.172, "(10-10)": 0.17, "(11-20)": 0.165, "(10-11)": 0.162}}, "HSE06": {"rho_lambda_1e-16_ohm_m2": {"along a": 42.0, "along c": 59.9, "mean": 46.6}, "mean_speed_1e5_m_s": 2.14, "ballistic_conductance_1e15_S_m2": {"(0001)": 0.147, "(10-10)": 0.176, "(11-20)": 0.171, "(10-11)": 0.154}}, "r²SCAN with spin–orbit coupling": {"rho_lambda_1e-16_ohm_m2": {"along a": 43.9, "along c": 47.3, "mean": 45.0}, "mean_speed_1e5_m_s": 1.58, "ballistic_conductance_1e15_S_m2": {"(0001)": 0.165, "(10-10)": 0.171, "(11-20)": 0.164, "(10-11)": 0.161}}}, "at_0_K": {"Hall_coefficient_1e-10_m3_C": {"r²SCAN": {"equal_mean_free_paths": {"field along a": 6.31, "field along c": 1.8, "mean": 4.81}, "equal_relaxation_times": {"field along a": -4.45, "field along c": -1.87, "mean": -3.59}}, "PBEsol": {"equal_mean_free_paths": {"field along a": 2.89, "field along c": -5.43, "mean": 0.117}, "equal_relaxation_times": {"field along a": -7.84, "field along c": -8.06, "mean": -7.91}}, "LAK": {"equal_mean_free_paths": {"field along a": 8.32, "field along c": 3.66, "mean": 6.76}, "equal_relaxation_times": {"field along a": -1.45, "field along c": 2.32, "mean": -0.19}}, "HSE06": {"equal_mean_free_paths": {"field along a": 13.7, "field along c": 9.09, "mean": 12.2}, "equal_relaxation_times": {"field along a": 13.0, "field along c": 11.8, "mean": 12.6}}, "r²SCAN with spin–orbit coupling": {"equal_mean_free_paths": {"field along a": 7.27, "field along c": 1.87, "mean": 5.47}, "equal_relaxation_times": {"field along a": -1.64, "field along c": -1.62, "mean": -1.63}}}, "largest_change_of_a_component_with_finer_meshes_and_sheets_in_r²SCAN": {"equal_mean_free_paths": {"1e-10_m3_C": 0.013, "percent_of_the_largest_component": 0.2}, "equal_relaxation_times": {"1e-10_m3_C": 0.006, "percent_of_the_largest_component": 0.1}}}, "copper_calculated_likewise": {"Hall_coefficient_at_295_K_1e-10_m3_C": {"with_the_phonons'_scattering": {"r²SCAN": -0.399, "PBEsol": -0.389, "RPBE": -0.477}, "equal_mean_free_paths": {"r²SCAN": -0.357, "PBEsol": -0.358, "LAK": -0.35, "HSE06": -0.375}, "equal_relaxation_times": {"r²SCAN": -0.452, "PBEsol": -0.453, "LAK": -0.444, "HSE06": -0.472}}, "transverse_magnetoresistance_at_100_T_nm_percent": {"r²SCAN": 0.027, "PBEsol": 0.027, "LAK": 0.027, "HSE06": 0.028}}, "structure_in_r²SCAN": {"conventional_cell": {"lengths_A": [9.7801, 9.7801, 11.3716], "angles_deg": [90.0, 90.0, 120.0]}, "primitive_vectors_A": [[4.89, 2.8233, 3.7905], [-4.89, 2.8233, 3.7905], [0.0, -5.6465, 3.7905]], "fractional_sites": [["Li", 0.0, 0.0, 0.0], ["Mo", 0.4178, 0.5504, 0.2373], ["Mo", 0.2373, 0.4178, 0.5504], ["Mo", 0.5504, 0.2373, 0.4178], ["Mo", 0.5822, 0.4496, 0.7627], ["Mo", 0.7627, 0.5822, 0.4496], ["Mo", 0.4496, 0.7627, 0.5822], ["Se", 0.2241, 0.2241, 0.2241], ["Se", 0.7759, 0.7759, 0.7759], ["Se", 0.2632, 0.6208, 0.8744], ["Se", 0.8744, 0.2632, 0.6208], ["Se", 0.6208, 0.8744, 0.2632], ["Se", 0.7368, 0.3792, 0.1256], ["Se", 0.1256, 0.7368, 0.3792], ["Se", 0.3792, 0.1256, 0.7368]]}, "notes_on_the_results": {"doubts": ["In HSE06 the program warned of a possible lower state, with a gap or unpaired spins, though true metals can get that warning too. None was searched for.", "The mean Hall coefficient's sign depends on the scattering: r²SCAN's for equal paths is the opposite of that for equal times, and so may be wrong.", "In r²SCAN its bands' parts of the mean Hall coefficient for equal paths nearly cancel, so unequal scattering could change even its sign."]}, "run_times": ["r²SCAN relaxation of the crystal, with a search for lower electronic states, in our DFT code (15 atoms): 444 s on 32 vCPUs (AMD EPYC 9755).", "r²SCAN Fermi sheets at 295 K, with their orbits in a magnetic field, in our DFT code (15 atoms): 97 s on 16 vCPUs (AMD EPYC).", "r²SCAN Fermi sheets at 0 K, with their orbits in a magnetic field, in our DFT code, 2 runs (15 atoms): 86 to 111 s each on 16 vCPUs (Intel Xeon).", "PBEsol Fermi sheets at 295 K, with their orbits in a magnetic field, in our DFT code (15 atoms): 93 s on 16 vCPUs (Intel Xeon).", "PBEsol Fermi sheets at 0 K, with their orbits in a magnetic field, in our DFT code (15 atoms): 119 s on 16 vCPUs (Intel Xeon).", "LAK Fermi sheets at 295 K, with their orbits in a magnetic field, in our DFT code (15 atoms): 98 s on 16 vCPUs (AMD EPYC).", "LAK Fermi sheets at 0 K, with their orbits in a magnetic field, in our DFT code (15 atoms): 137 s on 16 vCPUs (Intel Xeon).", "HSE06 Fermi sheets at 295 K, with their orbits in a magnetic field, in our DFT code (15 atoms): 74 s on 16 vCPUs (Intel Xeon).", "HSE06 Fermi sheets at 0 K, with their orbits in a magnetic field, in our DFT code (15 atoms): 111 s on 16 vCPUs (AMD EPYC).", "r²SCAN with spin–orbit coupling Fermi sheets at 295 K, with their orbits in a magnetic field, in our DFT code (15 atoms): 175 s on 16 vCPUs (AMD EPYC).", "r²SCAN with spin–orbit coupling Fermi sheets at 0 K, with their orbits in a magnetic field, in our DFT code (15 atoms): 266 s on 16 vCPUs (AMD EPYC)."]}